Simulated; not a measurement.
{"formula": "Mg3NbPd12", "space_group": "P4/mmm", "property": "optical response and colour of a metal", "method": {"name": "r²SCAN", "program": "dft", "known_error": "In our tests on 21 metals, its reflectance near 633 nm missed the measured one by 4 percentage points in the median, but by 19 to 28 in copper, TiN and AuAl₂, and in an earlier test by 38 in VN."}, "notes": ["The spectrum is that of independent particles, without local fields or spin–orbit coupling. The free electrons' damping isn't calculated, but taken as 0.1 eV. The transitions between bands are smeared by 0.1 eV, and their lifetimes, which would smooth peaks and dips, are left out.", "A reflectance is a flat surface's at normal incidence, and the colour is that of its mirror reflection in daylight. They and ε are means over polarisations. The film is free-standing and has that mean ε, and the sunlight is AM1.5G. The sphere is far smaller than the wavelength, and a value for a range is a mean over photon energy. The dip is the lowest clear local minimum from 390 to 750 nm, and its place is only rough.", "The lowest plasmon is taken as the first energy at which ε₁ rises through zero with an ε₂ under 2, or under 5 if that zero is sharp. The strongest peak of energy loss can lie far higher. Over 8 eV ε₁ often grazes zero, so the plasmon can be many eV wide, and another zero could have counted. Its energy hasn't been tested against measurement."], "structure": {"cell": {"a": 3.93, "c": 15.763}, "sites": [["Mg", "1a", 0, 0, 0], ["Mg", "2g", 0, 0, 0.2483], ["Nb", "1b", 0, 0, 0.5], ["Pd", "1c", 0.5, 0.5, 0], ["Pd", "1d", 0.5, 0.5, 0.5], ["Pd", "2h", 0.5, 0.5, 0.2517], ["Pd", "4i", 0, 0.5, 0.125], ["Pd", "4i", 0, 0.5, 0.3785]], "relaxed_in": "r²SCAN", "starting_structure": "a calculated one from the Alexandria database"}, "values": {"unscreened_plasma_energy_of_free_electrons_eV": 3.71, "least_unscreened_plasma_energy_over_polarisations_eV": 3.09, "polarisation_of_plasmon_and_onset": "across c", "lowest_plasmon_eV": 8.13, "interband_onset_eV": null, "reflectance_percent": {"450 nm": 56, "550 nm": 62, "633 nm": 64, "650 nm": 64}, "permittivity_at_633_nm": {"ε1": -7.5, "ε2": 26}, "dip_in_reflectance": {"wavelength_nm": 460, "reflectance_percent": 55}, "interband_ε2": {"0.5 eV": 87, "0.75 eV": 66, "1 eV": 35, "1.25 eV": 30, "1.5 eV": 32, "2 eV": 24, "3 eV": 15, "5 eV": 5.4}, "plasmonic_quality_−ε1/ε2_at_633_nm": 0.29, "colour_CIELAB": {"L*": 83, "a*": -1, "b*": 5, "C*": 5}, "sunlight_absorbed_by_an_opaque_piece_percent": 37, "daylight_through_a_10_nm_film_percent": 19, "width_of_hyperbolic_range_eV": 0.0, "absorption_of_a_small_sphere_in_water_um2_per_um3": {"400 to 700 nm": 14, "700 to 1350 nm": 4.3}, "mean_interband_ε2_from_800_to_2500_nm": 46}, "ground_state": {"method": "r²SCAN", "program": "dft", "energy_above_hull_meV_per_atom": 18, "magnetic_order": "none"}, "notes_on_the_results": {"notes": ["The free electrons' plasma energy is 3.71 eV (4.0 across c and 3.1 along c). The plasmon is given for light polarised across c, where the crystal conducts best. That polarisation's ε₁ first rises through zero at 1.20 eV, but with an ε₂ of 29 that is too damped to count as a plasmon. The lowest zero that is sharp, or has little loss, is the plasmon at 8.13 eV.", "For light polarised across c, the ε₂ of the transitions between bands is already over 1 at 0.3 eV, the lowest energy that is looked at, so no onset is given. A clear window, in which it stays under 1 just above the plasmon, is looked for only where the plasmon lies under 5 eV.", "The absorption of a small sphere of it in water has no strong, clear peak between 0.5 and 5 eV, but rises to 99 μm² per μm³ by 5 eV. The sphere's plasmon needs ε₁ near −3.5 and a small ε₂.", "From 1.21 eV to 1.46 eV, ε₁ is negative for one polarisation and positive for another, and that is the widest of several such stretches. But to count as hyperbolic it has to be larger in size than ε₂ in both, and no such range is 0.05 eV wide. Within that stretch it comes nearest at 1.36 eV, where ε is 4.5 + 33i across c and −4.2 + 29i along c."]}, "run_times": {"this_property": ["r²SCAN single point with independent-particle optics (16 atoms, 256 k-points, 128-point k-mesh for the optics, 271 bands, k·p interpolation between the k-points): 8.5 min on 4 vCPUs (Intel Xeon)."]}}